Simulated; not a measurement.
{"formula": "Zn2Ni9O13", "space_group": "C2/m", "property": "electric field gradients and quadrupole couplings", "method": {"name": "r²SCAN+U (U = 2.4 eV on Ni)", "program": "our DFT code", "known_error": "In our tests on 74 crystals, none a known magnet or with a U, 83 quadrupole couplings lay typically 10% from the measured ones, but small ones can be far off, and in four salts with nearly degenerate d orbitals Fe's Mössbauer splittings were mostly 1.6 to 3 times too large."}, "notes": ["The gradients are for atoms at rest. Vzz is the tensor's principal value of largest size. A coupling is the size of eQVzz/h, for the isotope's tabulated quadrupole moment Q (Stone, IAEA, INDC(NDS)-0833, 2021). A site's number counts its element's sites in the structure's order.", "The remaining notes are on the crystal's structure and ground state.", "r²SCAN+U can choose the wrong magnetic order, or give one to a crystal that really has none."], "caution": "Some of these results are doubtful; see the notes after them.", "structure": {"cell": {"a": 9.662, "b": 2.872, "c": 16.217, "beta": 98.6}, "sites": [["Zn", "4i", 0.2821, 0, 0.2683], ["Ni", "2a", 0, 0, 0], ["Ni", "4i", 0.1472, 0, 0.5401], ["Ni", "4i", 0.2519, 0, 0.9181], ["Ni", "4i", 0.4382, 0, 0.6251], ["Ni", "4i", 0.4965, 0, 0.8352], ["O", "2d", 0, 0.5, 0.5], ["O", "4i", 0.0879, 0, 0.6442], ["O", "4i", 0.1085, 0, 0.107], ["O", "4i", 0.1299, 0, 0.8086], ["O", "4i", 0.2063, 0, 0.4322], ["O", "4i", 0.3633, 0, 0.7304], ["O", "4i", 0.3758, 0, 0.0376]], "relaxed_in": "r²SCAN+U (U = 2.4 eV on Ni)", "starting_structure": "a calculated one from the Materials Project"}, "values": {"sites": {"Zn": {"Vzz_1e21_V_per_m2": 5.91, "asymmetry": 0.4, "isotope": "67Zn", "quadrupole_coupling_size_MHz": 17.4, "highest_NQR_line_MHz": 5.08}, "Ni1": {"Vzz_1e21_V_per_m2": 3.53, "asymmetry": 0.02, "isotope": "61Ni", "quadrupole_coupling_size_MHz": 13.8, "highest_NQR_line_MHz": 6.92}, "Ni2": {"Vzz_1e21_V_per_m2": 1.92, "asymmetry": 0.03, "isotope": "61Ni", "quadrupole_coupling_size_MHz": 7.53, "highest_NQR_line_MHz": 3.76}, "Ni3": {"Vzz_1e21_V_per_m2": -2.7, "asymmetry": 0.06, "isotope": "61Ni", "quadrupole_coupling_size_MHz": 10.6, "highest_NQR_line_MHz": 5.3}, "Ni4": {"Vzz_1e21_V_per_m2": -1.04, "asymmetry": 0.55, "isotope": "61Ni", "quadrupole_coupling_size_MHz": 4.06, "highest_NQR_line_MHz": 2.13}, "Ni5": {"Vzz_1e21_V_per_m2": -0.53, "asymmetry": 0.36, "isotope": "61Ni", "quadrupole_coupling_size_MHz": 2.08, "highest_NQR_line_MHz": 1.06}, "O1": {"Vzz_1e21_V_per_m2": -4.6, "asymmetry": 0.14, "isotope": "17O", "quadrupole_coupling_size_MHz": 2.85, "highest_NQR_line_MHz": 0.851}, "O2": {"Vzz_1e21_V_per_m2": 8.06, "asymmetry": 0.14, "isotope": "17O", "quadrupole_coupling_size_MHz": 4.99, "highest_NQR_line_MHz": 1.49}, "O3": {"Vzz_1e21_V_per_m2": 5.04, "asymmetry": 0.12, "isotope": "17O", "quadrupole_coupling_size_MHz": 3.12, "highest_NQR_line_MHz": 0.933}, "O4": {"Vzz_1e21_V_per_m2": -4.17, "asymmetry": 0.26, "isotope": "17O", "quadrupole_coupling_size_MHz": 2.58, "highest_NQR_line_MHz": 0.764}, "O5": {"Vzz_1e21_V_per_m2": 1.37, "asymmetry": 0.08, "isotope": "17O", "quadrupole_coupling_size_MHz": 0.846, "highest_NQR_line_MHz": 0.254}, "O6": {"Vzz_1e21_V_per_m2": 3.77, "asymmetry": 0.39, "isotope": "17O", "quadrupole_coupling_size_MHz": 2.33, "highest_NQR_line_MHz": 0.68}, "O7": {"Vzz_1e21_V_per_m2": -3.37, "asymmetry": 0.09, "isotope": "17O", "quadrupole_coupling_size_MHz": 2.09, "highest_NQR_line_MHz": 0.625}}}, "ground_state": {"method": "r²SCAN+U", "program": "our DFT code", "energy_above_hull_meV_per_atom": 91, "magnetic_order": "ferrimagnetic", "kind_of_order_is_decided_in_this_method": false}, "notes_on_the_results": {"notes": ["The gradient at Ni1, Ni2, Ni3, Ni4 and Ni5 is less sure than the known error says. In our repeats of gradients over 0.3 × 10²¹ V/m² that passed our other checks, our DFT code's and VASP's sizes differed by over a quarter at 17 of 48 sites of Ni and 12 of 44 of Ir, against 4% of all others.", "At Ni1, Ni2, Ni3, Ni4, Ni5, O1, O2, O3, O4, O5, O6 and O7, a coarser mesh of k-points may change the gradient by up to a quarter, or by 0.04 × 10²¹ V/m² where it is small.", "The gradients are those of the magnetic state, whose order, uneven filling of the orbitals or slight distortion can give a site a gradient or an asymmetry that the structure's symmetry forbids. Where it makes a site's atoms differ, the largest is given. Vzz runs from +1.04 to +1.92 at Ni2, from −2.70 to −1.87 at Ni3, from −1.04 to −0.68 at Ni4, from −0.53 to +0.33 at Ni5, from +4.56 to +5.04 at O3, from −4.17 to +3.09 at O4, from +0.59 to +1.37 at O5, from −1.59 to +3.77 at O6 and from −3.37 to −3.07 at O7. An NQR line leaves out the hyperfine field of that order, which would split it.", "The remaining notes are on the crystal's structure and ground state.", "The magnetic order is undecided, since the runs disagree on how the lowest states rank.", "In its magnetic order, a distortion shifts atoms by up to 0.01 Å, which is averaged out in the structure that is given.", "The electrons with a U may settle in several states, and this is the lowest that a search found in this cell.", "The crystal comes out as a metal with its U, which suits insulators: a U favours moments, and an order of charges or orbitals that would open a gap can be missed."]}, "run_times": {"this_property": ["Our DFT code, r²SCAN+U single point with electric field gradients, 2 runs (24 atoms, spin-polarised): 4.6 min (441 k-points) and 7.2 min (900 k-points) on 16 vCPUs (AMD EPYC)."]}}